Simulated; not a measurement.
{"formula": "ZnInGaTe2Se2", "space_group": "C2", "property": "Seebeck coefficient against doping and temperature", "of": {"carriers": "holes"}, "method": {"name": "Boltzmann equation at a constant relaxation time, on r²SCAN's bands with spin–orbit coupling and without rVV10", "program": "The DFT code and BoltzTraP2 26.3.1", "known_error": "In our only tests with gaps over 1 eV in r²SCAN, on three oxides and TiCoSb, whose gaps reach 2.2 eV, it fell short of all 14 measured coefficients, typically by a third."}, "notes": ["BoltzTraP2 interpolated the bands from 332 k-points that symmetry leaves distinct, and misses further points near the edges by about 1 meV.", "Each mass is that of one parabolic band with as many holes and the same conductivity or Seebeck coefficient.", "The values without an axis are for grains of all orientations side by side. In so low a symmetry the axes are the conductivity's principal ones, which are found anew at each doping and temperature.", "While one sign of carrier conducts, the coefficient depends on how the relaxation time changes with energy, and not on its length. The second set of values has scattering in proportion to the density of states, which in doped crystals missed measurements by more, nearly always falling short, and sometimes had the wrong sign.", "Doping only moves the Fermi level in the static crystal's bands, which is crude at 10²¹ per cm³. Phonon drag and polarons are left out, and whether the crystal can be so doped or so heated isn't calculated.", "The remaining notes are on the crystal's structure and ground state.", "The gap in r²SCAN+rVV10 is typically 20 to 30% too narrow, by our tests.", "With spin–orbit coupling a gap in r²SCAN+rVV10 is usually too narrow, so it needn't be nearer the real one than the gap without."], "caution": "Some of these results are doubtful; see the notes after them.", "structure": {"cell": {"a": 8.259, "b": 11.351, "c": 5.954, "beta": 133.82}, "sites": [["Zn", "2a", 0, 0, 0], ["In", "2a", 0, 0.503, 0], ["Ga", "2b", 0, 0.7655, 0.5], ["Te", "4c", 0.2184, 0.1463, 0.4764], ["Se", "4c", 0.2372, 0.8701, 0.9943]], "relaxed_in": "r²SCAN+rVV10", "starting_structure": "a calculated one from the Open Quantum Materials Database"}, "values": {"net_doping_per_cm3": [1e+18, 1e+19, 1e+20, 1e+21], "seebeck_coefficient_microvolt_per_K": {"300 K": [388, 207, 85, 52], "600 K": [522, 330, 170, 92], "900 K": [616, 421, 243, 120]}, "seebeck_coefficient_with_scattering_by_density_of_states_microvolt_per_K": {"300 K": [301, 124, 23, 2], "600 K": [416, 224, 68, 8], "900 K": [490, 298, 121, 21]}, "seebeck_coefficient_by_axis_microvolt_per_K": {"best conducting": {"300 K": [390, 208, 82, 52], "600 K": [518, 325, 163, 91], "900 K": [609, 414, 236, 116]}, "second": {"300 K": [399, 218, 97, 46], "600 K": [540, 346, 184, 84], "900 K": [628, 433, 252, 117]}, "third": {"300 K": [361, 183, 89, 63], "600 K": [522, 333, 193, 109], "900 K": [639, 448, 276, 142]}}, "conductivity_over_relaxation_time_1e18_per_ohm_m_s": {"300 K": [0.077, 0.72, 5.2, 31], "600 K": [0.056, 0.54, 4.6, 30], "900 K": [0.043, 0.43, 3.9, 28]}, "conductivity_over_relaxation_time_by_axis_1e18_per_ohm_m_s": {"best conducting": {"300 K": [0.17, 1.6, 11, 60], "600 K": [0.12, 1.2, 9.7, 59], "900 K": [0.09, 0.89, 8.0, 55]}, "second": {"300 K": [0.038, 0.36, 3.0, 21], "600 K": [0.031, 0.3, 2.7, 20], "900 K": [0.025, 0.25, 2.4, 18]}, "third": {"300 K": [0.026, 0.22, 1.3, 13], "600 K": [0.016, 0.16, 1.3, 12], "900 K": [0.014, 0.13, 1.3, 12]}}, "undoped_seebeck_coefficient_microvolt_per_K": {"600 K": -396, "900 K": -329}, "undoped_seebeck_coefficient_with_scattering_by_density_of_states_microvolt_per_K": {"600 K": -710, "900 K": -569}, "undoped_seebeck_coefficient_by_axis_microvolt_per_K": {"best conducting": {"600 K": -86, "900 K": -133}, "second": {"600 K": -625, "900 K": -444}, "third": {"600 K": -855, "900 K": -621}}, "undoped_conductivity_over_relaxation_time_1e18_per_ohm_m_s": {"600 K": 2.5e-05, "900 K": 0.0026}, "undoped_conductivity_over_relaxation_time_by_axis_1e18_per_ohm_m_s": {"best conducting": {"600 K": 3.9e-05, "900 K": 0.004}, "second": {"600 K": 1.9e-05, "900 K": 0.002}, "third": {"600 K": 1.7e-05, "900 K": 0.0019}}, "undoped_carriers_of_each_sign_per_cm3": {"600 K": 150000000000000.0, "900 K": 1.8e+16}, "fermi_level_below_the_valence_band_top_eV": {"300 K": [-0.05, 0.02, 0.13, 0.35], "600 K": [-0.17, -0.05, 0.1, 0.33], "900 K": [-0.34, -0.16, 0.04, 0.3]}, "conductivity_mass_in_electron_masses": {"300 K": [0.37, 0.39, 0.54, 0.9], "600 K": [0.5, 0.52, 0.62, 0.93], "900 K": [0.65, 0.66, 0.73, 1.0]}, "seebeck_mass_in_electron_masses": {"300 K": [0.44, 0.47, 0.64, 1.8], "600 K": [0.63, 0.64, 0.79, 1.6], "900 K": [0.87, 0.88, 1.0, 1.5]}, "highest_power_factor_over_relaxation_time_1e10_W_per_m_K2_s": {"300 K": 8.6, "600 K": 26, "900 K": 40}, "doping_at_that_power_factor_per_cm3": {"300 K": 1e+21, "600 K": 1e+21, "900 K": 1e+21}, "seebeck_coefficient_at_that_power_factor_microvolt_per_K": {"300 K": 52, "600 K": 92, "900 K": 122}, "with_a_coefficient_of_at_least_100_microvolt_per_K": {"highest_power_factor_over_relaxation_time_1e10_W_per_m_K2_s": {"300 K": 3.8, "600 K": 24}, "doping_at_that_power_factor_per_cm3": {"300 K": 6e+19, "600 K": 7e+20}, "seebeck_coefficient_at_that_power_factor_microvolt_per_K": {"300 K": 106, "600 K": 101}}, "gap_of_these_bands_eV": 1.21}, "ground_state": {"method": "r²SCAN+rVV10", "program": "dft", "energy_above_hull_meV_per_atom": 28, "magnetic_order": "none"}, "notes_on_the_results": {"notes": ["The bands have a gap of 1.21 eV, against a gap of 1.35 eV without spin–orbit coupling.", "Within 0.3 eV of their top, the valence bands have maxima at Γ (one valley) and at Γ (one valley, 0.26 eV lower).", "The undoped values hang on the gap, and the coefficient above all on the assumption that electrons and holes have the same relaxation time. At 600 and 900 K they hold only for a perfect crystal, since a real one's defects can outnumber so few carriers. At 600 K the coefficient can be tens of μV/K off, since the sums count no state over 18 kT from the Fermi level. At 300 K the gap is too wide for the sums to give them.", "The highest power factor is sought among the dopings of 10¹⁷ to 10²¹ per cm³ that give the coefficient the carriers' own sign, and leave the Fermi level within 0.5 eV of the gap. At 300 and 600 K it is still rising at one of those limits. At 300 and 600 K its coefficient is under 100 μV/K in size, so the carriers' own conduction of heat would leave a poor thermoelectric."]}, "run_times": {"this_property": ["r²SCAN single point, 2 runs (7 atoms): 15 s (48 k-points) and 21 s (200 k-points) on 4 vCPUs (AMD EPYC).", "r²SCAN single point with band energies, 2 runs (7 atoms, 48 k-points): 17 s (bands at 35 k-points) and 27 s (bands at 109 k-points) on 4 vCPUs (AMD EPYC).", "r²SCAN+SOC single point with band energies, 4 runs (7 atoms, 48 k-points): from 11 s (bands at 10 k-points) to 38 s (bands at 140 k-points) on 16 vCPUs (Intel Xeon), summing to 1.8 min.", "BoltzTraP2, band interpolation and Boltzmann transport (7 atoms, 12 bands, 332 irreducible k-points): 18 s on 4 vCPUs (Intel Xeon).", "BoltzTraP2, band interpolation and search for valleys (7 atoms, 12 bands, 332 irreducible k-points): 15 s on 4 vCPUs (Intel Xeon).", "Together these used 36 vCPU-minutes."]}}